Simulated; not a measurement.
{"formula": "TaCu4Zn5", "space_group": "P4/mmm", "property": "Bader charges", "method": {"name": "r²SCAN, with Bader's analysis of the density", "program": "our DFT code", "known_error": "In our tests on over 100 crystals, our DFT code's and VASP's mean charges of an element differed by 0.01 e in the median, and by about 0.3 e at most, in perchlorates, where our DFT code's match a calculation with all the electrons."}, "notes": ["Sites are numbered by element in the order of the structure's list, and are given only where an element's atoms differ by 0.05 e or more.", "A Bader charge is not an oxidation state: in a salt it's usually smaller, and in an alloy it also counts how the atoms share the space.", "Our own script averages the atoms' charges, and gives any maximum of the density on a bond between two like atoms of a non-metal or metalloid to those atoms.", "Electrons between the atoms, as in an electride, count as an atom's unless the density has a maximum there.", "The values leave out spin–orbit coupling."], "values": {"mean_charges_e": {"Ta": 0.55, "Cu": -0.18, "Zn": 0.03}, "charges_of_unlike_sites_e": {"Zn1": 0.17, "Zn2": -0.18, "Zn3": 0.17}, "mean_basin_volumes_Å3": {"Ta": 16.6, "Cu": 12.7, "Zn": 12.7}}, "structure": {"cell": {"a": 2.851, "c": 16.102}, "sites": [["Ta", "1a", 0, 0, 0], ["Cu", "2g", 0, 0, 0.2152], ["Cu", "2g", 0, 0, 0.4057], ["Zn", "1d", 0.5, 0.5, 0.5], ["Zn", "2h", 0.5, 0.5, 0.1209], ["Zn", "2h", 0.5, 0.5, 0.31]], "relaxed_in": "r²SCAN", "starting_structure": "a calculated one from the Alexandria database"}, "ground_state": {"method": "r²SCAN", "program": "our DFT code", "energy_above_hull_meV_per_atom": 23, "magnetic_order": "none"}, "run_times": {"this_property": ["Our DFT code, r²SCAN single point with Bader charges (10 atoms, 676 k-points): 35 s on 4 vCPUs (AMD EPYC)."]}}